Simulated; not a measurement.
{"formula": "CsSnI3", "space_group": "Pnma", "property": "relaxed structure and ground state", "method": {"name": "B3LYP", "program": "dft", "in_general": "The crystal is relaxed with density functional theory in a plane-wave PAW code, using B3LYP, a hybrid functional that was fitted to molecules, with a fifth of exact exchange, with spin. DFT starts from a learned potential's guess (PET-MAD or PET-OMat) where that lies near the starting structure, and from the starting structure too where the guess goes far. A few collinear magnetic orders are tried wherever a moment survives, and the relaxation keeps the starting symmetry unless such an order lowers it. All this is at 0 K, for perfectly ordered crystals, without zero-point energy, spin–orbit coupling, a Hubbard U or long-range dispersion forces. Here r²SCAN relaxes each crystal first and searches its magnetic orders. B3LYP then relaxes it again on a coarser k-mesh, and its energy is corrected to the usual mesh by the change that r²SCAN shows between the two. In HSE06, where we tested it, that leaves an error of about 2 meV per atom in an insulator, and up to 20 in a metal. Where both functionals give a crystal no moments and a gap of over 0.15 eV, and r²SCAN shows that the coarser mesh displaces its structure, that is corrected in the same way.", "caveats": ["Spin–orbit coupling, which is left out, may narrow this gap. In our tests on 207 iodides, pooled over methods from PBE and r²SCAN to hybrids and G₀W₀, it took 0.2 eV off the gap in the median, and up to 0.5.", "Two forms have this group. This is the black perovskite, and the yellow form is calculated apart."]}, "values": {"volume_Å3_per_atom": 51.17, "density_g_per_cm3": 4.1, "formation_energy_eV_per_atom": -1.064, "band_gap_eV": 2.02, "least_direct_gap_eV": 2.02, "magnetic_order": "none"}, "structure": {"cell": {"a": 9.109, "b": 12.701, "c": 8.845}, "sites": [["Cs", "4c", 0.0612, 0.25, 0.5177], ["Sn", "4a", 0, 0, 0], ["I", "4c", -0.0102, 0.25, 0.0738], ["I", "8d", 0.2069, 0.5373, 0.2952]], "relaxed_in": "B3LYP", "starting_structure": "a calculated one from the Materials Project", "before_relaxation": {"space_group": "Pnma", "cell": {"a": 8.678, "b": 12.624, "c": 8.73}, "sites": [["Cs", "4c", 0.005, 0.25, 0.4906], ["Sn", "4a", 0, 0, 0], ["I", "4c", 0.0004, 0.25, 0.0198], ["I", "8d", 0.2024, 0.5083, 0.2972]]}}, "notes_on_the_results": {"notes": ["Relaxed CsSnI₃: space group Pnma, 20 atoms in the primitive cell, 51.17 Å³ per atom, 4.10 g/cm³", "Neighbours: Cs has 8 I at 3.98 to 4.35 Å [1 more I at 4.96 Å]. Sn has 6 I (2 at 3.24, 2 at 3.25 and 2 at 3.26 Å) [SnI₆ octahedron]. I1 has 2 Sn at 3.24 Å (157° apart) and 2 Cs at 3.98 and 3.99 Å. I2 has 2 Sn at 3.25 and 3.26 Å (154° apart) and 3 Cs (1 at 4.00, 1 at 4.22 and 1 at 4.35 Å).", "DFT ends in this structure both from the starting structure and from a learned potential's guess. Those two relaxations were in r²SCAN, from whose result B3LYP went on.", "Formation energy: −1.064 eV per atom, from bcc Cs (space group Im-3m), grey Sn (space group Fd-3m) and solid I₂ (space group Cmce).", "Magnetism: no moments.", "r²SCAN had relaxed the crystal to 47.28 Å³ per atom.", "Band gap (B3LYP): 2.02 eV, direct, at Γ. Spin–orbit coupling, which is left out, may narrow this gap. In our tests on 207 iodides, pooled over methods from PBE and r²SCAN to hybrids and G₀W₀, it took 0.2 eV off the gap in the median, and up to 0.5. On this structure r²SCAN's gap is 1.24 eV, and direct."]}, "run_times": {"this_calculation": ["r²SCAN single point, 3 runs (20 atoms): from 40 s (18 k-points, spin-polarised) to 63 s (8 k-points) on 4 vCPUs, summing to 2.4 min.", "r²SCAN single point (20 atoms, 64 k-points): 17 s on 16 vCPUs (AMD EPYC).", "r²SCAN relaxation, 4 runs (20 atoms): from 8 s (18 k-points, 2 steps) to 60 s (24 k-points, 8 steps) on 16 vCPUs, summing to 1.8 min.", "B3LYP relaxation (20 atoms, 8 k-points, 5 steps): 62 s on 32 vCPUs (AMD EPYC).", "r²SCAN single point with band energies (20 atoms, 12 k-points, bands at 47 k-points): 21 s on 16 vCPUs (AMD EPYC).", "r²SCAN single point with band energies (20 atoms, 12 k-points, bands at 4 k-points): 60 s on 4 vCPUs (Intel Xeon).", "B3LYP single point (20 atoms, 4 k-points): 17 s on 32 vCPUs (AMD EPYC).", "Together these used 95 vCPU-minutes."]}}